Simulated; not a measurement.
{"formula": "ZnBe3Te4", "space_group": "P-43m", "property": "Seebeck coefficient against doping and temperature", "of": {"carriers": "holes"}, "method": {"name": "Boltzmann equation at a constant relaxation time, on HSE06's bands with spin–orbit coupling, as our own script fitted them to its levels and r²SCAN's", "program": "The DFT code and BoltzTraP2 26.3.1"}, "notes": ["BoltzTraP2 interpolated the bands from 89 k-points that symmetry leaves distinct, and misses further points near the edges by about 2 meV.", "Each mass is that of one parabolic band with as many holes and the same conductivity or Seebeck coefficient.", "While one sign of carrier conducts, the coefficient depends on how the relaxation time changes with energy, and not on its length. The second set of values has scattering in proportion to the density of states, which in doped crystals missed measurements by more, nearly always falling short, and sometimes had the wrong sign.", "The highest power factor is sought among the dopings of 10¹⁷ to 10²¹ per cm³ that give the coefficient the carriers' own sign, and leave the Fermi level within 0.5 eV of the gap.", "Doping only moves the Fermi level in the static crystal's bands, which is crude at 10²¹ per cm³. Phonon drag and polarons are left out, and whether the crystal can be so doped or so heated isn't calculated.", "The remaining notes are on the crystal's structure and ground state.", "The gap in r²SCAN is typically 20 to 30% too narrow, by our tests.", "With spin–orbit coupling a gap in r²SCAN is usually too narrow, so it needn't be nearer the real one than the gap without."], "caution": "Some of these results are doubtful; see the notes after them.", "structure": {"cell": {"a": 5.777}, "sites": [["Zn", "1a", 0, 0, 0], ["Be", "3c", 0, 0.5, 0.5], ["Te", "4e", 0.2595, 0.2595, 0.2595]], "relaxed_in": "r²SCAN", "starting_structure": "a calculated one, made by putting other elements into a structure from the Materials Project or the Crystallography Open Database and relaxing it with the learned potential PET-OMat"}, "values": {"net_doping_per_cm3": [1e+18, 1e+19, 1e+20, 1e+21], "seebeck_coefficient_microvolt_per_K": {"300 K": [447, 254, 94, 27], "600 K": [542, 345, 164, 54], "900 K": [600, 403, 215, 81]}, "seebeck_coefficient_with_scattering_by_density_of_states_microvolt_per_K": {"300 K": [394, 204, 59, 7], "600 K": [485, 289, 114, 17], "900 K": [538, 341, 156, 31]}, "conductivity_over_relaxation_time_1e18_per_ohm_m_s": {"300 K": [0.066, 0.65, 6.1, 48], "600 K": [0.062, 0.61, 5.9, 47], "900 K": [0.058, 0.58, 5.6, 46]}, "fermi_level_below_the_valence_band_top_eV": {"300 K": [-0.07, 0.0, 0.1, 0.42], "600 K": [-0.2, -0.07, 0.08, 0.41], "900 K": [-0.35, -0.16, 0.04, 0.39]}, "conductivity_mass_in_electron_masses": {"300 K": [0.43, 0.43, 0.46, 0.59], "600 K": [0.46, 0.46, 0.48, 0.6], "900 K": [0.49, 0.49, 0.5, 0.61]}, "seebeck_mass_in_electron_masses": {"300 K": [0.7, 0.7, 0.72, 0.89], "600 K": [0.73, 0.73, 0.75, 0.91], "900 K": [0.76, 0.76, 0.78, 0.94]}, "highest_power_factor_over_relaxation_time_1e10_W_per_m_K2_s": {"300 K": 5.7, "600 K": 16, "900 K": 31}, "doping_at_that_power_factor_per_cm3": {"300 K": 5e+19, "600 K": 2e+20, "900 K": 4e+20}, "seebeck_coefficient_at_that_power_factor_microvolt_per_K": {"300 K": 129, "600 K": 127, "900 K": 121}, "gap_of_these_bands_eV": 2.4}, "ground_state": {"method": "r²SCAN", "program": "dft", "energy_above_hull_meV_per_atom": 17, "magnetic_order": "none"}, "notes_on_the_results": {"notes": ["The bands are r²SCAN's, corrected by a fit to HSE06's own levels at 42 k-points. Near the edges the fit misses a point that is left out of it by about 3 meV, on average.", "The bands have a gap of 2.40 eV, against a gap of 1.98 eV in r²SCAN with spin–orbit coupling.", "Within 0.3 eV of their top, the valence bands have maxima at Γ (one valley, shared by 2 bands)."], "on_the_method": {"known_error": "In our only tests with gaps over 1 eV in r²SCAN, on three oxides and TiCoSb, whose gaps reach 2.2 eV, it fell short of all 14 measured coefficients, typically by a third."}}, "run_times": {"this_property": ["r²SCAN+SOC single point with band energies, 4 runs (8 atoms, 54 k-points): from 18 s (bands at 8 k-points) to 28 s (bands at 19 k-points) on 4 vCPUs (AMD EPYC), summing to 84 s.", "r²SCAN+SOC single point with band energies, 2 runs (8 atoms, 54 k-points): 13 s (bands at 33 k-points) and 21 s (bands at 50 k-points) on 16 vCPUs (AMD EPYC).", "Gaussian-process model of a hybrid's correction to the bands, 3 runs: 1 to 2 s each on 4 vCPUs (AMD EPYC), summing to 4 s.", "HSE06+SOC single point with band energies, 2 runs (8 atoms, 3×3×3 k-mesh, light settings): 3.1 min (bands at 17 k-points) and 3.4 min (bands at 21 k-points) on 16 vCPUs (AMD EPYC).", "BoltzTraP2, band interpolation and Boltzmann transport (8 atoms, 18 bands, 89 irreducible k-points): 8 s on 4 vCPUs (AMD EPYC).", "BoltzTraP2, band interpolation and search for valleys (8 atoms, 18 bands, 89 irreducible k-points): 8 s on 4 vCPUs (AMD EPYC).", "Together these used 2.0 vCPU-hours."]}}